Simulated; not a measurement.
{"property": "formation energy and charge levels of a defect in a 2D semiconductor or insulator", "host": "monolayer MoS₂ (2H)", "formula": "MoS2", "defect": "Rh on a site of Mo", "symbol": "Rh_Mo", "series": ["Atoms on a site of Mo, in monolayer MoS₂, with what is put in changing", "Monolayers with Rh on the site of a cation, with the host changing"], "method": "Plane-wave PAW DFT in our DFT code, on a free-standing monolayer that repeats only in its plane, with no symmetry and no vibrations. r²SCAN+rVV10 made 92 rough relaxations in a cell of 48 sites at one k-point, from different sites, remade bonds, random moves and net spins, and from the lowest neutral shapes among 120 relaxations in the learned potential PET-MAD and in another. r²SCAN+rVV10 relaxed the lowest few at each charge in the main cell of 108 sites at Γ, and HSE06, which has no dispersion here, relaxed the lowest few of those, and each charge's shape at the next. r²SCAN+rVV10 also tried HSE06's lowest. rev-vdW-DF2 relaxed only r²SCAN+rVV10's lowest, or failing that HSE06's. Each of these three functionals has its own lattice, which is held. Forces were brought under 0.025 eV/Å. The charges from −2 to +2 were tried. The screened hybrid is a single point on HSE06's structure. It is r²SCAN with a share of exact exchange that follows the sheet's calculated screening, from 6% at short range to 100% at long range. Spin–orbit coupling is only in the values that name it, which are single points with any moment along the normal. Each listed charge's lowest state in the main cell was tested by our DFT code's search for lower electronic states. A charged cell is corrected to a lone defect by our own form of the dielectric-slab correction (after Komsa and others, Phys. Rev. X 4, 031044), with r²SCAN+rVV10's static polarisabilities and the far atoms' potentials. VASP 6.6.1 repeated r²SCAN+rVV10's structures as single points.", "lab_check_and_known_error": "This kind missed its lab check for levels, sites and ionisation energies, and passed it for the type of doping. The levels were measured by tunnelling in Mo and W dichalcogenides on substrates, while these sheets are free, and are themselves uncertain by 0.1 to 0.35 eV. With spin–orbit shifts added, HSE06's one-electron levels missed 21 measured depths by 0.30 eV on average (14% of the gap, against a mark of 10%), mostly by being shallower, and ordered 87% of clearly different pairs rightly. Its charge transition levels missed 12 by 0.29 eV (15%), the screened hybrid's by 0.27 (14%), and both ordered only 55% rightly. HSE06 had the measured type of doping in 24 of 26 cases, and the site, shape or spin in 10 of 14, some of them measured on thicker crystals, and two hosts' ionisation energies missed by 3% on average. Before doubtful measurements were set aside those were 25 of 29, 10 of 15 and, for three hosts, 6%. No formation energy was checked against a measurement. In r²SCAN+rVV10, and mostly in Mo and W dichalcogenides, a cell about twice as large moved formation energies and levels by 0.02 eV on average (under 1% of the mean energy or gap), though a shallow carrier's can move by 0.2. In that functional VASP repeated 49 formation energies to 0.02 eV on average (0.7% of their mean size), and 99 levels to under 0.01 eV (0.3% of the gap). In 59 cases from across this kind, a search with three times the starts found an HSE06 state that was over 0.1 eV lower (4% of a typical gap) at 10 of 195 charges, by up to 0.85 eV, though at none in a Mo or W dichalcogenide.", "definitions": "A defect counts as named while its guests stay near their sites and no other atom leaves its own by most of a bond. Other defects of the same atoms, such as swaps, weren't searched in full. Charge transition levels are thermodynamic, between the lowest shapes and spins found at each charge, and include the weakly screened energy of charging a sheet in vacuum. Of the band gaps, only the screened hybrid's and G₀W₀'s have that energy too, so a level just beyond another method's edge (a negative depth) can be inside a free sheet's gap. The screened hybrid's depths can be a few tenths of an eV too large, as its gap is mostly wider than G₀W₀'s and lacks spin–orbit coupling. A substrate or a dielectric would narrow the gap, and make donors and acceptors shallower. A carrier spreads over the cell if its mean weight on the outer half of the atoms is over 60% of that on all. A charge that is only such a carrier isn't counted, and a method that doesn't hold a charge has no value for its levels. A defect that is positive at mid-gap acts as a donor, and one that is negative as an acceptor, while a neutral one may still be a deep trap. There two charges are given where a level lies within 0.1 eV, and a neutral defect's spread carrier counts as given up. The screening length is 2π times the in-plane polarisability. One-electron levels are Kohn–Sham eigenvalues above that method's valence band, aligned by the far atoms with no charge correction. They're among the ten bands on either side of the last filled one, less those that spread over the cell. Without spin or spin–orbit coupling each holds two electrons. HSE06's solid reservoirs have r²SCAN+rVV10's cells, which are scaled to its own minimum unless they hold layers, chains or molecules. In a limit that is rich in one of the host's elements, the monolayer sets the other's, and no further compound is considered. A method in which the monolayer is unstable against its elements has no such limits. Heights count from the bent sheet, and nearest atoms are in Å from the defect's middle, with z along the normal. Moments are Hirshfeld's. A small v is a vacancy.", "notes": ["HSE06 suits metals poorly, so its formation energies that rest on metallic Rh are less sure, though the levels don't rest on that. In HSE06, r²SCAN+rVV10 and rev-vdW-DF2 that metal has a cohesion of about 4.4, 5.8 and 6.1 eV an atom.", "In HSE06 the level to the charge -2 lies well inside the conduction band, and isn't listed."], "host_values": {"lattice_constants_Å": {"HSE06": [3.15], "r²SCAN+rVV10": [3.172], "rev-vdW-DF2": [3.17]}, "bonds_in_HSE06_Å": {"Mo–S": [2.39]}, "band_gap_eV": {"HSE06": 2.22, "screened hybrid": 2.75, "r²SCAN+rVV10": 1.77, "rev-vdW-DF2": 1.73, "r²SCAN+rVV10 with spin–orbit coupling": 1.73, "G₀W₀ from r²SCAN, on HSE06's structure": 2.49}, "valence_band_from_the_vacuum_eV": {"HSE06": -6.38, "screened hybrid": -6.66, "r²SCAN+rVV10": -6.16, "rev-vdW-DF2": -6.16, "r²SCAN+rVV10 with spin–orbit coupling": -6.12}, "static_screening_length_in_r²SCAN+rVV10_Å": 42.2, "formation_energy_eV_per_formula_unit": {"HSE06": -2.92, "r²SCAN+rVV10": -2.78, "rev-vdW-DF2": -2.68}}, "formation_energy_when_neutral_eV": {"from fcc Rh and bcc Mo": {"HSE06": 4.01, "r²SCAN+rVV10": 4.07, "rev-vdW-DF2": 4.01, "r²SCAN+rVV10 in VASP": 4.07}, "on the two limits": "They are lower bounds, since a guest's own compounds with the host's elements may form first, which can raise them by several eV.", "Mo-rich, with Rh from fcc Rh": {"HSE06": 4.01, "r²SCAN+rVV10": 4.07, "rev-vdW-DF2": 4.01}, "S-rich, with Rh from fcc Rh": {"HSE06": 1.09, "r²SCAN+rVV10": 1.29, "rev-vdW-DF2": 1.33}}, "charge_with_the_Fermi_level_at_mid_gap": {"HSE06": "0", "screened hybrid": "0", "r²SCAN+rVV10": "0", "rev-vdW-DF2": "0"}, "charges_stable_within_the_gap": {"HSE06": [1, 0, -1], "screened hybrid": [2, 1, 0, -1]}, "charge_transition_levels": [{"transition": "(+2/+1)", "from_the_vacuum_eV": {"HSE06": -6.56, "screened hybrid": -6.51, "r²SCAN+rVV10": -6.52, "rev-vdW-DF2": -6.61, "r²SCAN+rVV10 with spin–orbit coupling": -6.52, "r²SCAN+rVV10 in VASP": -6.53}, "above_the_valence_band_eV": {"HSE06": -0.18, "screened hybrid": 0.15, "r²SCAN+rVV10": -0.36, "rev-vdW-DF2": -0.45, "r²SCAN+rVV10 with spin–orbit coupling": -0.4}, "below_the_conduction_band_eV": {"HSE06": 2.41, "screened hybrid": 2.61, "r²SCAN+rVV10": 2.13, "rev-vdW-DF2": 2.18, "r²SCAN+rVV10 with spin–orbit coupling": 2.13}}, {"transition": "(+1/0)", "from_the_vacuum_eV": {"HSE06": -5.55, "screened hybrid": -5.59, "r²SCAN+rVV10": -5.63, "rev-vdW-DF2": -5.56, "r²SCAN+rVV10 with spin–orbit coupling": -5.63, "r²SCAN+rVV10 in VASP": -5.64}, "above_the_valence_band_eV": {"HSE06": 0.83, "screened hybrid": 1.07, "r²SCAN+rVV10": 0.53, "rev-vdW-DF2": 0.6, "r²SCAN+rVV10 with spin–orbit coupling": 0.5}, "below_the_conduction_band_eV": {"HSE06": 1.4, "screened hybrid": 1.68, "r²SCAN+rVV10": 1.24, "rev-vdW-DF2": 1.13, "r²SCAN+rVV10 with spin–orbit coupling": 1.23}}, {"transition": "(0/-1)", "from_the_vacuum_eV": {"HSE06": -4.76, "screened hybrid": -4.74, "r²SCAN+rVV10": -4.77, "rev-vdW-DF2": -4.86, "r²SCAN+rVV10 with spin–orbit coupling": -4.77, "r²SCAN+rVV10 in VASP": -4.78}, "above_the_valence_band_eV": {"HSE06": 1.62, "screened hybrid": 1.92, "r²SCAN+rVV10": 1.39, "rev-vdW-DF2": 1.3, "r²SCAN+rVV10 with spin–orbit coupling": 1.35}, "below_the_conduction_band_eV": {"HSE06": 0.6, "screened hybrid": 0.83, "r²SCAN+rVV10": 0.38, "rev-vdW-DF2": 0.43, "r²SCAN+rVV10 with spin–orbit coupling": 0.38}}], "agreement_of_the_methods": "HSE06, r²SCAN+rVV10 and rev-vdW-DF2 agree on the sign of the formation energy from the elements, and span 0.06 eV, or 1% of the largest. HSE06, screened hybrid, r²SCAN+rVV10 and rev-vdW-DF2 agree on its charge at mid-gap. From the vacuum, the 4 functionals' (+2/+1) levels span 0.10 eV, or 5% of HSE06's gap. From the vacuum, the 4 functionals' (+1/0) levels span 0.08 eV, or 4% of HSE06's gap. From the vacuum, the 4 functionals' (0/-1) levels span 0.12 eV, or 5% of HSE06's gap.", "states": [{"charge": 2, "method": "HSE06", "net_spin_μB": 1, "structure": "One Rh lies 0.17 Å sideways from a site of Mo, with 6 S at 2.33 (×2) and 2.38 (×4) Å and 6 Mo at 3.04 (×2), 3.15 (×2) and 3.37 (×2) Å.", "largest_moments_μB": ["Mo 0.39", "Mo 0.38", "Rh 0.10"], "Bader_charges_e": ["Rh +0.35"], "one_electron_levels_in_the_gap_eV": {"HSE06": ["0.11: up, filled, 59% on Mo, 34% on S, 7% on Rh", "1.29: up, empty, 55% on Mo, 32% on S, 13% on Rh", "1.39: up, empty, 45% on Mo, 39% on S, 16% on Rh", "1.62: up, empty, 64% on S, 30% on Rh, 6% on Mo", "1.98: up, empty, 60% on S, 32% on Rh, 7% on Mo", "1.23: down, empty, 53% on Mo, 35% on S, 12% on Rh", "1.36: down, empty, 61% on Mo, 29% on S, 10% on Rh", "1.46: down, empty, 42% on Mo, 40% on S, 18% on Rh", "1.69: down, empty, 64% on S, 29% on Rh, 6% on Mo", "2.03: down, empty, 60% on S, 32% on Rh, 8% on Mo"], "r²SCAN+rVV10 with spin–orbit coupling": ["0.16: filled", "0.74 (×2): empty", "0.82: empty", "0.86: empty", "0.91: empty", "0.95: empty", "1.01: empty", "1.27: empty", "1.33: empty", "1.54: empty"]}, "charge_correction_eV": 3.02, "nearest_atoms": ["Rh 0.00 0.00 0.00", "S 0.18 1.85 1.50", "S 0.18 1.85 -1.50", "S 1.69 -0.77 1.50", "S 1.69 -0.77 -1.50", "S -1.51 -0.87 1.55", "S -1.51 -0.87 -1.56", "Mo -1.47 -2.66 0.00", "Mo -3.04 0.06 0.00", "Mo -1.41 2.81 0.00", "Mo 1.73 -2.63 0.00", "Mo 1.79 2.85 0.00", "Mo 3.36 0.12 0.00"]}, {"charge": 1, "method": "HSE06", "net_spin_μB": 0, "structure": "One Rh lies 0.29 Å sideways from a site of Mo, with 6 S at 2.31 (×2) and 2.38 (×4) Å and 6 Mo at 2.96 (×2), 3.13 (×2) and 3.48 (×2) Å.", "Bader_charges_e": ["Rh +0.35"], "one_electron_levels_in_the_gap_eV": {"HSE06": ["0.44: filled, 62% on Mo, 32% on S, 6% on Rh", "1.47: empty, 55% on Mo, 31% on S, 14% on Rh", "1.76: empty, 42% on S, 41% on Mo, 17% on Rh", "1.82: empty, 66% on S, 28% on Rh, 7% on Mo"], "r²SCAN+rVV10 with spin–orbit coupling": ["0.49 (×2): filled", "0.95 (×2): empty", "1.12 (×2): empty", "1.20 (×2): empty", "1.54 (×2): empty"]}, "charge_correction_eV": 0.77, "nearest_atoms": ["Rh 0.00 0.00 0.00", "S 1.75 -0.66 1.47", "S 0.31 1.85 1.47", "S 0.31 1.85 -1.47", "S 1.75 -0.66 -1.47", "S -1.47 -0.85 1.58", "S -1.47 -0.85 -1.58", "Mo -2.96 0.09 0.00", "Mo -1.40 -2.61 0.00", "Mo -1.30 2.84 0.00", "Mo 1.82 -2.55 0.00", "Mo 3.47 0.24 0.00", "Mo 1.94 2.89 0.00"], "next_states_found": [{"higher_by_eV": {"HSE06": 0.06}, "net_spin_μB": 2, "structure": "One Rh lies 0.16 Å sideways from a site of Mo, with 6 S at 2.35 (×4) and 2.39 (×2) Å and 6 Mo at 3.03 (×2), 3.24 (×2) and 3.32 (×2) Å."}, {"higher_by_eV": {"HSE06": 0.08}, "net_spin_μB": 0, "structure": "One Rh lies 0.17 Å sideways from a site of Mo, with 6 S at 2.35 (×4) and 2.39 (×2) Å and 6 Mo at 3.02 (×2), 3.23 (×2) and 3.33 (×2) Å. Its moments are opposed (a broken-symmetry state), so this isn't a true gap between multiplets."}]}, {"charge": 0, "method": "HSE06", "net_spin_μB": 1, "structure": "One Rh lies 0.25 Å along the normal and 0.41 Å sideways from a site of Mo, with 5 S at 2.27, 2.30 (×2) and 2.40 (×2) Å and 5 Mo at 2.84, 2.92, 3.04, 3.38 and 3.44 Å. From it, that site's other neighbours are 1 S at 3.23 Å.", "largest_moments_μB": ["Mo 0.37", "Mo 0.36", "Rh 0.10", "S 0.07"], "Bader_charges_e": ["Rh +0.34"], "one_electron_levels_in_the_gap_eV": {"HSE06": ["0.50: up, filled, 72% on S, 17% on Mo, 11% on Rh", "0.54: up, filled, 52% on Mo, 37% on S, 11% on Rh", "1.77: up, empty, 55% on Mo, 33% on S, 12% on Rh", "2.07: up, empty, 54% on Mo, 33% on S, 13% on Rh", "0.54: down, filled, 72% on S, 16% on Mo, 13% on Rh", "1.63: down, empty, 54% on Mo, 35% on S, 11% on Rh", "1.88: down, empty, 60% on Mo, 30% on S, 10% on Rh", "2.20: down, empty, 49% on Mo, 36% on S, 15% on Rh"], "r²SCAN+rVV10 with spin–orbit coupling": ["0.52: filled", "0.55: filled", "0.59: filled", "1.11: empty", "1.23: empty", "1.33: empty", "1.55: empty", "1.64: empty"]}, "nearest_atoms": ["Rh 0.00 0.00 0.26", "S -1.75 -1.23 1.34", "S 1.22 -1.21 -1.41", "S -0.25 1.72 1.72", "S -0.21 1.55 -1.43", "S 1.35 -1.27 1.63", "S -2.06 -1.40 -1.80", "Mo 1.33 2.50 0.11", "Mo 2.89 -0.33 0.08", "Mo -1.79 2.44 0.04", "Mo -3.40 -0.38 -0.13", "Mo 1.32 -3.10 0.01", "Mo -1.88 -3.11 -0.14", "S 2.92 1.52 1.62", "S 2.87 1.51 -1.46"], "next_states_found": [{"higher_by_eV": {"HSE06": 0.02}, "net_spin_μB": 1, "structure": "One Rh lies 0.27 Å sideways from a site of Mo, with 6 S at 2.33 (×2), 2.35 (×2) and 2.38 (×2) Å and 6 Mo at 2.93, 3.06 (×2), 3.28, 3.43 and 3.48 Å."}, {"higher_by_eV": {"HSE06": 0.04}, "net_spin_μB": 1, "structure": "One Rh lies 0.10 Å along the normal and 0.37 Å sideways from a site of Mo, with 6 S at 2.29 (×2), 2.34, 2.40, 2.42 and 2.75 Å and 5 Mo at 2.87, 2.96, 3.02, 3.25 and 3.49 Å."}]}, {"charge": -1, "method": "HSE06", "net_spin_μB": 0, "structure": "One Rh lies 0.24 Å along the normal and 0.51 Å sideways from a site of Mo, with 5 S at 2.27, 2.29, 2.31, 2.36 and 2.41 Å and 5 Mo at 2.77, 2.88, 2.99, 3.45 and 3.48 Å. From it, that site's other neighbours are 1 S at 3.25 Å.", "Bader_charges_e": ["Rh +0.34"], "one_electron_levels_in_the_gap_eV": {"HSE06": ["0.66: filled, 74% on S, 15% on Mo, 11% on Rh", "0.88: filled, 59% on Mo, 34% on S, 7% on Rh", "1.97: empty, 58% on Mo, 31% on S, 11% on Rh"], "r²SCAN+rVV10 with spin–orbit coupling": ["0.65 (×2): filled", "0.88 (×2): filled", "1.44 (×2): empty"]}, "charge_correction_eV": 0.77, "nearest_atoms": ["Rh 0.00 0.00 0.26", "S -1.71 -1.34 1.30", "S 1.11 -1.29 -1.37", "S -0.27 1.69 1.75", "S -0.23 1.52 -1.43", "S 1.27 -1.37 1.61", "S -2.03 -1.51 -1.78", "Mo 1.30 2.44 0.12", "Mo 2.84 -0.44 0.08", "Mo -1.80 2.37 0.05", "Mo -3.39 -0.50 -0.13", "Mo 1.25 -3.24 0.01", "Mo -1.87 -3.26 -0.13", "S 2.88 1.41 1.62", "S 2.83 1.41 -1.45"], "next_states_found": [{"higher_by_eV": {"HSE06": 0.09}, "net_spin_μB": 0, "structure": "One Rh lies 0.25 Å along the normal and 0.51 Å sideways from a site of Mo, with 5 S at 2.28 (×2), 2.34 (×2) and 2.42 Å and 4 Mo at 2.79 (×2) and 3.26 (×2) Å. From it, that site's other neighbours are 1 S at 3.29 Å. Its moments are opposed (a broken-symmetry state), so this isn't a true gap between multiplets."}, {"higher_by_eV": {"HSE06": 0.12}, "net_spin_μB": 2, "structure": "One Rh lies 0.26 Å along the normal and 0.47 Å sideways from a site of Mo, with 5 S at 2.28 (×2), 2.34 (×2) and 2.42 Å and 4 Mo at 2.81 (×2) and 3.26 (×2) Å. From it, that site's other neighbours are 1 S at 3.27 Å."}]}], "lowest_neutral_shapes_of_the_search": [{"method": "r²SCAN+rVV10, roughly, in the small cell", "above_the_lowest_eV": 0.0, "net_spin_μB": 1, "structure": "One Rh lies 0.26 Å along the normal and 0.40 Å sideways from a site of Mo, with 5 S at 2.28, 2.32 (×2), 2.40 and 2.42 Å and 5 Mo at 2.86, 2.94, 3.07, 3.38 and 3.46 Å. From it, that site's other neighbours are 1 S at 3.21 Å."}, {"method": "r²SCAN+rVV10, roughly, in the small cell", "above_the_lowest_eV": 0.07, "net_spin_μB": 1, "structure": "One Rh lies 0.26 Å sideways from a site of Mo, with 6 S at 2.33 (×2), 2.37 (×2) and 2.40 (×2) Å and 6 Mo at 2.96, 3.08 (×2), 3.31, 3.43 and 3.49 Å."}, {"method": "r²SCAN+rVV10, roughly, in the small cell", "above_the_lowest_eV": 0.09, "net_spin_μB": 1, "structure": "One Rh lies 0.09 Å along the normal and 0.36 Å sideways from a site of Mo, with 6 S at 2.29 (×2), 2.36, 2.42 (×2) and 2.76 Å and 5 Mo at 2.89, 2.99, 3.04, 3.29 and 3.49 Å."}, {"method": "r²SCAN+rVV10, roughly, in the small cell", "above_the_lowest_eV": 0.18, "net_spin_μB": 3, "structure": "One Rh lies 0.07 Å along the normal from a site of Mo, with 6 S at 2.34 (×3) and 2.44 (×3) Å and 6 Mo at 3.22 (×5) and 3.23 Å."}], "run_times": ["r²SCAN+rVV10 single point in our DFT code (48 atoms): 16 s on 4 vCPUs (AMD EPYC).", "r²SCAN+rVV10 rough relaxations of the search, up to eight in turn, in our DFT code, 21 runs (48 atoms): 46 to 1,796 s each on 4 vCPUs (AMD EPYC, Intel Xeon).", "relaxations with a learned potential, and not DFT (48 atoms): 7 s on one shared H100.", "relaxations with the learned potential PET-MAD, and not DFT (48 atoms): 136 s on 16 vCPUs (AMD EPYC).", "r²SCAN+rVV10 single point in our DFT code, 7 runs (108 atoms): 25 to 70 s each on 16 vCPUs (AMD EPYC, Intel Xeon).", "r²SCAN+rVV10 relaxation in our DFT code, 16 runs (108 atoms): 37 to 229 s each on 16 vCPUs (AMD EPYC, Intel Xeon).", "HSE06 single point in our DFT code (108 atoms): 13 s on one H200.", "HSE06 relaxation in our DFT code, 21 runs (108 atoms): 10 to 25 s each on one H200.", "HSE06 search for a lower electronic state in our DFT code, 5 runs (108 atoms): 26 to 55 s each on one H200.", "r²SCAN+rVV10 search for a lower electronic state in our DFT code, 7 runs (108 atoms): 157 to 542 s each on 16 vCPUs (AMD EPYC, Intel Xeon).", "screened hybrid single point in our DFT code (108 atoms): 22 s on one H200.", "screened hybrid single point with a search for a lower electronic state in our DFT code, 5 runs (108 atoms): 30 to 79 s each on one H200.", "rev-vdW-DF2 single point in our DFT code (108 atoms): 21 s on 16 vCPUs (AMD EPYC).", "rev-vdW-DF2 relaxation with a search for a lower electronic state in our DFT code, 5 runs (108 atoms): 59 to 271 s each on 16 vCPUs (AMD EPYC, Intel Xeon).", "r²SCAN+rVV10 spin–orbit single point in our DFT code (108 atoms): 10 s on one H200.", "r²SCAN+rVV10 spin–orbit single point with a search for a lower electronic state in our DFT code, 5 runs (108 atoms): 14 to 28 s each on one H200.", "HSE06 search for a lower electronic state in our DFT code, 3 runs (108 atoms): 360 to 1,030 s each on 32 vCPUs (AMD EPYC, Intel Xeon)."]}